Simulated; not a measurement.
{"formula": "Sr2BiMnSe5", "space_group": "Cmc2_1", "property": "relaxed structure and formation energy", "method": {"name": "r²SCAN+rVV10", "program": "dft"}, "notes": ["A learned potential took the relaxation's first steps, and DFT finished it. No distortion of lower symmetry was looked for, except any that an order of spins or orbitals brings, so the crystal may be unstable against one.", "The values with spin–orbit coupling rest on a further run, with no atom moved and the spins started along c. All the others leave it out. In our tests on four compounds of Pb, formation energies lay 0.12 eV per atom below measured enthalpies on average without the coupling, and 0.03 below with it.", "The hull is built from a list of measured and predicted phases of these elements, in the same method. Most of those were relaxed by a learned potential and then loosely by DFT, which in a few left the potential's cell as it was.", "In our tests the cohesive energies of 22 transition metals missed by 0.4 eV per atom on average, and a compound carries its elements' errors in proportion.", "Without spin–orbit coupling, which lowers free atoms of Tl, Pb, Bi and Po, the cohesive energy is too high.", "The states at the Fermi level are averaged over about 0.1 eV.", "A label such as Sr1 counts that element's sites, in the structure's order.", "Our list of phases has no other structure of this formula, so none was compared.", "Without a U, r²SCAN+rVV10 can turn an insulating sulfide or selenide with moments into a metal, as r²SCAN did GaV₄S₈ in our tests, though most such metals had no gap in HSE06 either.", "r²SCAN+rVV10 can give a metal moments that are too large, or that the real one lacks, and can choose the wrong order."], "caution": "Some of these results are doubtful; see the notes after them.", "structure": {"cell": {"a": 4.18, "b": 18.279, "c": 12.777}, "sites": [["Sr", "4a", 0, 0.1147, 0], ["Sr", "4a", 0, 0.1237, 0.3523], ["Bi", "4a", 0, 0.201, 0.6536], ["Mn", "4a", 0, 0.4494, 0.2636], ["Se", "4a", 0, 0.0227, 0.671], ["Se", "4a", 0, 0.2899, 0.9988], ["Se", "4a", 0, 0.3198, 0.3218], ["Se", "4a", 0, 0.3496, 0.6752], ["Se", "4a", 0, 0.4931, 0.9314]], "relaxed_in": "r²SCAN+rVV10", "before_relaxation": {"source": "a calculated one from the Alexandria database", "space_group": "Cmc2_1", "cell": {"a": 4.214, "b": 18.549, "c": 12.928}, "sites": [["Sr", "4a", 0, 0.1155, 0], ["Sr", "4a", 0, 0.1205, 0.3507], ["Bi", "4a", 0, 0.2005, 0.6515], ["Mn", "4a", 0, 0.4495, 0.2656], ["Se", "4a", 0, 0.0241, 0.6755], ["Se", "4a", 0, 0.2898, 0.9962], ["Se", "4a", 0, 0.3223, 0.3187], ["Se", "4a", 0, 0.3491, 0.6746], ["Se", "4a", 0, 0.4944, 0.9317]]}}, "values": {"formation_energy_eV_per_atom": -1.348, "energy_above_hull_meV_per_atom": 55, "cohesive_energy_eV_per_atom": 3.95, "band_gap_eV": 0.0, "states_at_fermi_level_per_eV_per_atom": 0.33, "unenhanced_sommerfeld_coefficient_mJ_per_K2_per_mol_of_atoms": 0.79, "density_g_per_cm3": 5.67, "volume_Å3_per_atom": 27.12, "magnetic_order": "ferromagnetic", "kind_of_order_is_decided_in_this_method": false, "net_moment_μB_per_formula_unit": 4.0, "formation_energy_with_spin_orbit_eV_per_atom": -1.317, "band_gap_with_spin_orbit_eV": 0.0, "states_at_fermi_level_with_spin_orbit_per_eV_per_atom": 0.33, "dimensions_of_bonding": 3, "is_polar": true, "nearest_neighbours_Å": {"Mn–Se": 2.39, "Bi–Se": 2.73, "Sr–Se": 3.12}, "neighbours": {"Sr1": "8 Se at 3.13 to 3.33 Å", "Sr2": "8 Se at 3.12 to 3.61 Å", "Bi": "6 Se at 2.73 to 3.27 Å [BiSe₆ octahedron, uneven bonds, angles 80 to 96°]", "Mn": "4 Se (1 at 2.39, 2 at 2.45 and 1 at 2.48 Å) [MnSe₄ tetrahedron, angles 99 to 117°]", "Se1": "2 Mn at 2.45 Å (117° apart), 1 Bi at 3.27 Å and 2 Sr at 3.33 and 3.54 Å", "Se2": "2 Bi at 2.88 Å (93° apart) and 3 Sr (1 at 3.20 and 2 at 3.22 Å)", "Se3": "1 Mn at 2.48 Å, 2 Bi at 3.02 Å and 3 Sr (2 at 3.31 and 1 at 3.61 Å)", "Se4": "1 Bi at 2.73 Å and 4 Sr (2 at 3.12 and 2 at 3.13 Å)", "Se5": "1 Mn at 2.39 Å and 4 Sr (2 at 3.15 and 2 at 3.18 Å)"}, "shortest_distances_of_other_pairs_Å": {"Bi–Mn": 3.73, "Sr–Mn": 3.86}, "lowest_mixture_of_other_formulas": [{"formula": "Sr4Bi6Se13", "space_group": "P2_1/m", "share_of_atoms": 0.426, "formation_energy_eV_per_atom": -1.122, "structure_is_from": "the Materials Project"}, {"formula": "SrSe", "space_group": "Fm-3m", "share_of_atoms": 0.296, "formation_energy_eV_per_atom": -2.388, "structure_is_from": "the Materials Project"}, {"formula": "MnSe2", "space_group": "P-3m1", "share_of_atoms": 0.167, "formation_energy_eV_per_atom": -0.685, "structure_is_by_analogy": true}, {"formula": "MnSe", "space_group": "P6_3/mmc", "share_of_atoms": 0.111, "formation_energy_eV_per_atom": -0.93, "structure_is_from": "the Materials Project"}], "energy_above_that_mixture_meV_per_atom": 55}, "notes_on_the_results": {"notes": ["Through its 8 Se, Sr1 shares faces with 3 Sr, edges with 3 Sr, 3 Bi and 2 Mn, and corners with 4 Sr, 3 Bi and 2 Mn. Through its 8 Se, Sr2 shares faces with 3 Sr, edges with 3 Sr, 3 Bi and 2 Mn, and corners with 4 Sr, 3 Bi and 1 Mn. Through its 6 Se, Bi shares edges with 6 Sr, 2 Bi and 2 Mn, and corners with 6 Sr. Through its 4 Se, Mn shares edges with 4 Sr and 2 Bi, and corners with 3 Sr and 2 Mn (Mn–Se–Mn 117°).", "The formation energy is relative to fcc Sr (ferromagnetic in r²SCAN+rVV10, unlike the real metal; the moments lower that metal by about 8 meV per Sr atom), rhombohedral Bi, antiferromagnetic δ-Mn (lower in r²SCAN+rVV10 than its usual form) and trigonal Se.", "The MnSe₂ in the mixture lies 50 meV per atom below a measured form, which is in space group Pa-3 (COD 1010097).", "The magnetic order is undecided, since the lowest states are too close to rank with confidence."], "on_the_method": {"known_error": "On compounds with a large volume per atom in our tests, it missed measured formation enthalpies by 0.06 eV per atom and volumes by 1.7% on average. Its competing phases and elements may have used any of our builds. Put on one zero, their energies agreed within 0.13 meV per atom in nine of ten, but about one magnetic run in fifty ended in another state."}}, "run_times": {"relaxation_and_ground_state": ["The learned potential PET-OMat, first guess at the structure, which DFT may not use (18 atoms): 9 s on 4 vCPUs (AMD EPYC).", "r²SCAN+rVV10 single point (18 atoms, 20 k-points, spin-polarised): 64 s on 4 vCPUs (Intel Xeon).", "r²SCAN+rVV10 single point, 16 runs (spin-polarised): from 19 s (18 atoms, 120 k-points, light settings) to 5.2 min (72 atoms, 40 k-points, light settings) on 16 vCPUs, summing to 27 min.", "r²SCAN+rVV10 relaxation (18 atoms, 80 k-points, spin-polarised, 7 steps): 2.1 min on 16 vCPUs (Intel Xeon).", "r²SCAN+rVV10 single point with band energies, 2 runs (18 atoms, 192 k-points, spin-polarised): 2.5 min (bands at 16 k-points) and 3.0 min (bands at 118 k-points) on 16 vCPUs (Intel Xeon).", "r²SCAN+rVV10 single point with density of states (18 atoms, 81 k-points, 648-point k-mesh for the density of states, spin-polarised): 1.8 min on 16 vCPUs (Intel Xeon).", "r²SCAN+rVV10+SOC single point with density of states (18 atoms, 81 k-points, 648-point k-mesh for the density of states): 4.7 min on 16 vCPUs (Intel Xeon).", "Together these used 11 vCPU-hours."]}}